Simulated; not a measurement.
{"formula": "Y5RuIr2", "space_group": "Pbam", "property": "Mössbauer parameters", "of": {"nucleus": "193Ir"}, "method": {"name": "r²SCAN", "program": "dft", "known_error": "These runs use's own PAW data, which differ from the ground state's."}, "notes": ["Spin–orbit coupling is left out, which can move the gradients at and beside Ir. In our tests it moved some heavy elements' by next to nothing, and Bi's in Bi₂Se₃ by over half."], "values": {"sites": {"Ir": {"isomer_shift_mm_per_s": 2.32, "quadrupole_splitting_mm_per_s": -1.11, "Vzz_1e21_V_per_m2": -7.11, "asymmetry": 0.23, "Vzz_axis": "at 78° to its shortest bond (to Y)"}}}, "structure": {"cell": {"a": 7.54, "b": 11.965, "c": 4.21}, "sites": [["Y", "2a", 0, 0, 0], ["Y", "4g", 0.1665, 0.2972, 0], ["Y", "4h", 0.1724, 0.5927, 0.5], ["Ru", "2c", 0, 0.5, 0], ["Ir", "4h", 0.0334, 0.8295, 0.5]], "relaxed_in": "r²SCAN", "starting_structure": "a calculated one from the Alexandria database"}, "ground_state": {"method": "r²SCAN", "program": "dft", "energy_above_hull_meV_per_atom": 71, "magnetic_order": "none"}, "notes_on_the_results": {"notes": ["The parameters are for atoms at rest. Velocities are for the γ ray of 73 keV. The splitting has the sign of eQVzz, for the ground level's tabulated quadrupole moment Q of +751 mb (Stone, IAEA, INDC(NDS)-0833, 2021).", "By Löwdin's projections in the DFT code, Ir's d orbitals hold 8.27 electrons, and dxy + dx²−y² − (dxz + dyz)/2 − dz² is −0.01, with z along the axis of Vzz. These counts move charge from anions to cations, so they compare only between sites with like neighbours, and to about 0.03 electron. A positive imbalance makes Vzz more positive, but uneven p orbitals, which aren't counted, often outweigh it.", "The isomer shift is against Ir metal, from the density at the nucleus by a straight line that is fitted to the measured shifts of 7 sites. So few sites make the known error itself unsure, and five of them are complex ions, which we calculated in salts of our own choice."]}, "run_times": {"this_property": ["r²SCAN single point with electric field gradients (16 atoms, 480 k-points): 99 s on 4 vCPUs (Intel Xeon).", "r²SCAN single point with electric field gradients on a coarser k-mesh as a check (16 atoms, 240 k-points): 73 s on 4 vCPUs (Intel Xeon).", "r²SCAN single point (16 atoms, 240 k-points): 14 s on 16 vCPUs (AMD EPYC).", "Together these used 15 vCPU-minutes."]}}